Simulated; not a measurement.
{"formula": "NaYP4O12", "space_group": "P2_1/c", "property": "relaxed structure and formation energy", "method": {"name": "r²SCAN", "program": "dft", "known_error": "On oxides and halides in our tests, it missed measured formation enthalpies by 0.07 eV per atom and volumes by 1% on average. Its competing phases and elements may have used any of our builds. Put on one zero, their energies agreed within 0.13 meV per atom in nine of ten, but about one magnetic run in fifty ended in another state."}, "notes": ["A learned potential took the relaxation's first steps, and DFT finished it. No distortion of lower symmetry was looked for, except any that an order of spins or orbitals brings, so the crystal may be unstable against one.", "The hull is built from a list of measured and predicted phases of these elements, in the same method. Most of those were relaxed by a learned potential and then loosely by DFT, which in a few left the potential's cell as it was.", "In our tests the cohesive energies of 22 transition metals missed by 0.4 eV per atom on average, and a compound carries its elements' errors in proportion.", "A label such as P1 counts that element's sites, in the structure's order.", "The formation energy is relative to bcc Na, hcp Y (ferromagnetic in r²SCAN, unlike the real metal; the moments lower that metal by about 40 meV per Y atom), black P (measured enthalpies usually start from red P or else from white P, which lies higher) and O₂ molecules.", "Our list of phases has no other structure of this formula, so none was compared.", "The gap in r²SCAN is typically 20 to 30% too narrow, by our tests."], "structure": {"cell": {"a": 7.164, "b": 13.016, "c": 12.008, "beta": 125.96}, "sites": [["Na", "4e", 0.0617, 0.2226, 0.0621], ["Y", "4e", 0.4633, 0.2188, 0.9765], ["P", "4e", 0.0054, 0.6029, 0.2563], ["P", "4e", 0.1126, 0.6153, 0.7366], ["P", "4e", 0.3445, 0.6289, 0.1968], ["P", "4e", 0.4323, 0.0912, 0.7011], ["O", "4e", 0.0741, 0.5127, 0.7913], ["O", "4e", 0.0941, 0.6272, 0.1648], ["O", "4e", 0.0995, 0.1488, 0.8974], ["O", "4e", 0.1927, 0.6102, 0.4069], ["O", "4e", 0.2049, 0.167, 0.2965], ["O", "4e", 0.2213, 0.6891, 0.8528], ["O", "4e", 0.2926, 0.5808, 0.706], ["O", "4e", 0.3308, 0.7122, 0.1071], ["O", "4e", 0.346, 0.1631, 0.5839], ["O", "4e", 0.3524, 0.5216, 0.1353], ["O", "4e", 0.3647, 0.111, 0.7952], ["O", "4e", 0.4758, 0.1328, 0.1521]], "relaxed_in": "r²SCAN", "before_relaxation": {"source": "a calculated one from the Materials Project", "space_group": "P2_1/c", "cell": {"a": 7.269, "b": 13.205, "c": 12.177, "beta": 126.2}, "sites": [["Na", "4e", 0.0624, 0.222, 0.0616], ["Y", "4e", 0.4649, 0.2203, 0.9773], ["P", "4e", 0.0059, 0.6029, 0.2554], ["P", "4e", 0.1116, 0.6147, 0.7368], ["P", "4e", 0.3446, 0.6276, 0.1975], ["P", "4e", 0.4364, 0.0922, 0.7034], ["O", "4e", 0.0732, 0.5123, 0.7905], ["O", "4e", 0.0938, 0.6255, 0.1639], ["O", "4e", 0.1008, 0.1484, 0.8965], ["O", "4e", 0.1925, 0.6116, 0.4056], ["O", "4e", 0.2038, 0.1667, 0.2987], ["O", "4e", 0.222, 0.6872, 0.8536], ["O", "4e", 0.2891, 0.5812, 0.7048], ["O", "4e", 0.3298, 0.7086, 0.1061], ["O", "4e", 0.3479, 0.1628, 0.5854], ["O", "4e", 0.3554, 0.5201, 0.139], ["O", "4e", 0.373, 0.1132, 0.7984], ["O", "4e", 0.4775, 0.1339, 0.1516]]}}, "values": {"formation_energy_eV_per_atom": -2.651, "energy_above_hull_meV_per_atom": 0, "cohesive_energy_eV_per_atom": 5.59, "band_gap_eV": 6.54, "gap_is_direct": true, "least_direct_gap_eV": 6.54, "density_g_per_cm3": 3.14, "volume_Å3_per_atom": 12.59, "magnetic_order": "none", "dimensions_of_bonding": 3, "is_polar": false, "nearest_neighbours_Å": {"P–O": 1.48, "Y–O": 2.3, "Na–O": 2.35}, "neighbours": {"Na": "10 O at 2.35 to 3.26 Å [1 more O at 3.80 Å]", "Y": "8 O at 2.30 to 2.45 Å", "P1, P2, P3 and P4": "4 O at 1.48 to 1.60 Å", "O1, O7 and O10": "2 P at 1.58 to 1.60 Å (130 to 140° apart)", "O2": "2 P at 1.59 and 1.60 Å (133° apart) and 1 Na at 2.99 Å", "O3, O4, O5, O8 and O9": "1 P at 1.49 to 1.50 Å, 1 Na at 2.35 to 2.53 Å and 1 Y at 2.37 to 2.45 Å", "O6 and O11": "1 P at 1.48 to 1.49 Å, 1 Y at 2.30 to 2.32 Å and 1 Na at 2.99 to 3.18 Å", "O12": "1 P at 1.49 Å, 1 Y at 2.34 Å and 1 Na at 2.75 Å"}, "shortest_distances_of_other_pairs_Å": {"Na–P": 2.94, "Na–Y": 3.58}, "lowest_mixture_of_other_formulas": [{"formula": "YP3O9", "space_group": "P2_1/m", "share_of_atoms": 0.722, "formation_energy_eV_per_atom": -2.734, "structure_is_from": "the Materials Project"}, {"formula": "NaPO3", "space_group": "P-1", "share_of_atoms": 0.278, "formation_energy_eV_per_atom": -2.407, "structure_is_from": "the Materials Project"}], "energy_above_that_mixture_meV_per_atom": -8}, "notes_on_the_results": {"notes": ["Through its 10 O, Na shares faces with 2 Y, edges with 1 Y and 4 P, and corners with 4 P. Through its 8 O, Y shares faces with 2 Na, an edge with 1 Na, and corners with 8 P. Through its 4 O, each P shares an edge with 1 Na, and corners with 1 Na, 2 Y and 2 P (P–O–P 130 to 140°).", "The relaxed crystal is itself among the listed phases, one from the Materials Project, and the Materials Project or the COD lists a sample in its space group.", "No moments survive from a start with parallel spins.", "The band gap is direct, at Γ. The valence bands are as high at a point near k = (0.26, 0, −0.27), to within 0.01 eV. Here k is in the reciprocal axes of the conventional cell."]}, "run_times": {"relaxation_and_ground_state": ["The learned potential PET-MAD, first guess at the structure, which DFT may not use (72 atoms): 16 s on 4 vCPUs (Intel Xeon).", "r²SCAN single point, 2 runs (72 atoms): 18 s (12 k-points, spin-polarised) and 23 s (54 k-points) on 16 vCPUs (AMD EPYC).", "r²SCAN relaxation (72 atoms, 12 k-points, 7 steps): 27 s on 16 vCPUs (AMD EPYC).", "r²SCAN single point with band energies, 3 runs (72 atoms, 12 k-points): from 11 s (bands at 10 k-points) to 58 s (bands at 57 k-points) on 16 vCPUs (AMD EPYC), summing to 93 s.", "Together these used 44 vCPU-minutes."]}}